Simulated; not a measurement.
{"formula": "Tl2BaCdF6", "space_group": "P2_1/c", "property": "electric field gradients and quadrupole couplings", "method": {"name": "r²SCAN", "program": "dft", "known_error": "In our tests on 74 crystals, 83 quadrupole couplings of various elements lay typically 10% from the measured ones, and within 25% four times in five, though small ones can be far off."}, "notes": ["The gradients are for atoms at rest. Vzz is the tensor's principal value of largest size. A coupling is the size of eQVzz/h, for the isotope's tabulated quadrupole moment Q (Stone, IAEA, INDC(NDS)-0833, 2021). A site's number counts its element's sites in the structure's order.", "Spin–orbit coupling is left out, which can move the gradients at and beside Tl. In our tests it moved some heavy elements' by next to nothing, and Bi's in Bi₂Se₃ by over half.", "We haven't compared a gradient at Tl with measurement, so the known error doesn't cover it.", "The remaining notes are on the crystal's structure and ground state.", "Without spin–orbit coupling, the gap in r²SCAN of a halide of Tl or Pb is typically about 10% too narrow.", "With spin–orbit coupling a gap in r²SCAN is usually too narrow, so it needn't be nearer the real one than the gap without."], "caution": "Some of these results are doubtful; see the notes after them.", "structure": {"cell": {"a": 6.193, "b": 6.889, "c": 11.156, "beta": 123.83}, "sites": [["Tl", "4e", 0.2163, 0.0451, 0.7282], ["Ba", "2a", 0, 0, 0], ["Cd", "2d", 0.5, 0, 0.5], ["F", "4e", 0.1698, 0.1661, 0.4817], ["F", "4e", 0.2405, 0.7415, 0.4359], ["F", "4e", 0.356, 0.0553, 0.2692]], "relaxed_in": "r²SCAN", "starting_structure": "a calculated one from the Alexandria database"}, "values": {"sites": {"Tl": {"Vzz_1e21_V_per_m2": 3.63, "asymmetry": 0.86}, "Ba": {"Vzz_1e21_V_per_m2": -14.8, "asymmetry": 0.28, "Vzz_axis": "at 46° to its shortest bond (to F)", "isotope": "137Ba", "quadrupole_coupling_size_MHz": 84.6, "highest_NQR_line_MHz": 42.8}, "Cd": {"Vzz_1e21_V_per_m2": 2.68, "asymmetry": 0.83}, "F1": {"Vzz_1e21_V_per_m2": 2.87, "asymmetry": 0.45}, "F2": {"Vzz_1e21_V_per_m2": 3.91, "asymmetry": 0.44}, "F3": {"Vzz_1e21_V_per_m2": 3.38, "asymmetry": 0.42}}}, "ground_state": {"method": "r²SCAN", "program": "dft", "energy_above_hull_meV_per_atom": 67, "magnetic_order": "none"}, "notes_on_the_results": {"notes": ["Where the asymmetry is near 1, Vzz's sign and axis say little."]}, "run_times": {"this_property": ["r²SCAN single point with electric field gradients (20 atoms, 96 k-points): 19 s on 16 vCPUs (Intel Xeon)."]}}